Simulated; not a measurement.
{"formula": "Ba2GaTiSe5", "space_group": "Cmc2_1", "property": "magnetic ordering temperature, exchange couplings and magnons", "method": {"name": "r²SCAN+rVV10 fit to collinear orders' energies, with a classical Monte Carlo", "program": "The DFT code and UppASD 6.0.2", "known_error": "On insulators in our tests, it came within a quarter of the measured ordering temperature for 8 of 17, and was mostly too high."}, "notes": ["These values belong to the calculated collinear order, which may well not be the real one, and another order would have others.", "The couplings are from the energies of collinear orders, with the relaxed crystal held. 15 runs were made, in cells of up to 72 atoms. The k-meshes have 36 to 144 points.", "The Curie–Weiss temperature is much rougher than an ordering temperature, and can have the wrong sign where couplings compete.", "A coupling's neighbours are the number of such pairs that an atom of its first site has, on average.", "With the same couplings, quantum spins S would have mean-field and Curie–Weiss temperatures (S + 1)/S times as large as these classical ones.", "The remaining notes are on the crystal's structure and ground state.", "Without a U, the gap in r²SCAN+rVV10 of a compound with moments on an open d shell can be several times too narrow.", "r²SCAN+rVV10 can choose the wrong magnetic order, or give one to a crystal that really has none."], "caution": "Some of these results are doubtful; see the notes after them.", "structure": {"cell": {"a": 4.115, "b": 18.418, "c": 12.987}, "sites": [["Ba", "4a", 0, 0.1229, 0], ["Ba", "4a", 0, 0.1341, 0.3788], ["Ga", "4a", 0, 0.4381, 0.2563], ["Ti", "4a", 0, 0.2104, 0.6682], ["Se", "4a", 0, 0.054, 0.6502], ["Se", "4a", 0, 0.2957, 0.0424], ["Se", "4a", 0, 0.3104, 0.3091], ["Se", "4a", 0, 0.3442, 0.6861], ["Se", "4a", 0, 0.5012, 0.4137]], "relaxed_in": "r²SCAN+rVV10", "starting_structure": "a calculated one from the Alexandria database"}, "values": {"neel_temperature_K": 11, "mean_field_temperature_K": 71, "curie_weiss_temperature_K": 65, "model_keeps_the_order": true, "magnon_bandwidth_meV": 83, "fastest_magnon_speed_km_per_s": 3.5, "mean_spins_with_what_they_induce_μB": {"Ti": 1.0}, "chief_couplings": [{"pair": "Ti–Ti", "distance_Å": 4.11, "neighbours": 2, "spins": "parallel", "J_meV": 10.2}, {"pair": "Ti–Ti", "distance_Å": 6.97, "neighbours": 4, "spins": "opposed", "J_meV": -0.21}, {"pair": "Ti–Ti", "distance_Å": 8.23, "neighbours": 2, "spins": "parallel", "J_meV": -1.4}]}, "ground_state": {"method": "r²SCAN+rVV10", "program": "dft", "energy_above_hull_meV_per_atom": 27, "magnetic_order": "antiferromagnetic", "kind_of_order_is_decided_in_this_method": false}, "notes_on_the_results": {"notes": ["They are fitted to E = −Σ J e·e over pairs of unit vectors, so a positive J favours parallel spins. There are 4 couplings, out to 9.4 Å, which take in those of longer bonds. Of the couplings, 1 is too small to tell from none, and taken as none. The fit misses the energies by 0.04 meV per spin, where those energies span 21 meV per spin.", "All of one atom's couplings add up to: Ti +18.4 meV. In such a sum each counts as positive where it favours this order. In the model, parallel spins lie 0.83 meV per spin above this order, with the structure held.", "In the model this order is stable against every small turn, so no spiral, canting or other order lies lower.", "In one direction its order has next to no stiffness, since its layers or chains are hardly coupled or since couplings cancel, and a lone layer or chain of such spins never quite orders. So the Monte Carlo's figure is only an estimate: the temperature at which the order spreads across the finite sample that was simulated, or across one of its layers. Whether and where the real crystal orders would depend on its anisotropy and on quantum fluctuations, which are left out.", "The magnons are from linear spin-wave theory without anisotropy. The long waves' speed in the slowest direction couldn't be settled.", "The remaining notes are on the crystal's structure and ground state.", "The magnetic order is undecided, since the lowest states are too close to rank with confidence."]}, "run_times": {"this_property": ["r²SCAN+rVV10 single point, 2 runs (18 atoms, 144 k-points, spin-polarised): 6.3 to 10 min each on 4 vCPUs (Intel Xeon).", "r²SCAN+rVV10 single point, 13 runs (spin-polarised): from 93 s (36 atoms, 72 k-points) to 17 min (54 atoms, 40 k-points) on 16 vCPUs (Intel Xeon), summing to 67 min.", "UppASD, classical Heisenberg Monte Carlo temperature scan with the model's ground state and spin waves, 2 runs (2 spins and 8 couplings per cell, supercells of some thousands of spins): 27 s to 2.4 min each on 16 vCPUs (AMD EPYC).", "Together these used 20 vCPU-hours."]}}